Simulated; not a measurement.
{"formula": "PuSb", "space_group": "Fm-3m", "property": "Mössbauer parameters", "of": {"nucleus": "121Sb"}, "method": {"name": "r²SCAN+rVV10", "program": "dft", "known_error": "In our tests its isomer shifts missed 16 measured ones by 0.5 mm/s on average, and its quadrupole couplings missed 83 measured ones of various elements, three of them Sb's, by 10% in the median."}, "notes": ["The parameters are for atoms at rest. Velocities are for the γ ray of 37.13 keV. The coupling is eQVzz, for the ground level's tabulated quadrupole moment Q of −543 mb (Stone, IAEA, INDC(NDS)-0833, 2021).", "The hyperfine field rests on the calculated magnetic order, leaves out its orbital and dipolar parts, and isn't given as a value. At Sb in Pd₂MnSb it was 15% too large (Phys. Rev. C 13, OSTI 7362589).", "The isomer shift is against InSb, from the density at the nucleus by a straight line that is fitted to the measured shifts of 16 sites. In our tests that line put InSb itself at +0.47 mm/s, and not at zero. How well it ranks similar crystals hasn't been tested.", "Spin–orbit coupling is left out, which can move the gradients at and beside Pu and Sb. In our tests it moved some heavy elements' by next to nothing, and Bi's in Bi₂Se₃ by over half.", "The gradients are those of the magnetic state, whose order, uneven filling of the orbitals or slight distortion can give a site a gradient or an asymmetry that the structure's symmetry forbids.", "The remaining notes are on the crystal's structure and ground state.", "A partly filled 5f shell has several states in r²SCAN, and a calculation can end in one that is up to 0.1 eV per atom above the lowest, with another gap and another ranking of the magnetic orders. In our tests, r²SCAN's volumes for metals with moments on plutonium ran from 6% too small to 10% too large.", "The ground state's moments on plutonium are the spins alone, without the orbital moments that spin–orbit coupling brings. The real moments on plutonium, and their order, may be quite different, and in many such metals they vanish.", "DFT can miss strong correlation in the 5f bands of plutonium, so the real states at the Fermi level may be quite different.", "r²SCAN+rVV10 can give a metal moments that are too large, or that the real one lacks, and can choose the wrong order."], "caution": "The crystal's structure or ground state is in some doubt; see the notes after the results.", "structure": {"cell": {"a": 6.324}, "sites": [["Pu", "4a", 0, 0, 0], ["Sb", "4b", 0.5, 0.5, 0.5]], "relaxed_in": "r²SCAN+rVV10", "starting_structure": "a measured one from the Crystallography Open Database"}, "values": {"sites": {"Sb": {"isomer_shift_mm_per_s": 1.17, "quadrupole_coupling_mm_per_s": 0.16, "Vzz_1e21_V_per_m2": -0.36, "asymmetry": 0, "Vzz_axis": "along ⟨100⟩ (towards a neighbouring Pu)", "contact_hyperfine_field_T": null}}}, "ground_state": {"method": "r²SCAN+rVV10", "program": "dft", "energy_above_hull_meV_per_atom": 0, "magnetic_order": "antiferromagnetic"}, "notes_on_the_results": {"notes": ["At Sb the calculation gives a contact hyperfine field of zero.", "By Löwdin's projections, Sb's valence shell holds 1.39 s and 3.62 p electrons, of which the p orbital along the axis of Vzz holds 1.22 electrons, and the two across it 1.20 each on average. These counts move charge from anions to cations, so they compare only between sites with like neighbours, and to about 0.03 electron. In our tests an imbalance of under 0.2 electron followed the gradient poorly. In a few test crystals an s electron was worth about −19 mm/s of shift, and a p electron +1.", "The structure's symmetry would allow no gradient at Sb, but the magnetic order, or a distortion too slight to be shown, breaks that symmetry.", "The remaining notes are on the crystal's structure and ground state.", "In its magnetic order, a distortion strains the crystal by up to 0.2%, which is averaged out in the structure that is given.", "Spin–orbit coupling takes the ground state's density of states at the Fermi level from 0.28 to 2.41 per eV per atom. So large a change may come from a sharp peak, and is then unreliable."]}, "run_times": {"this_property": ["r²SCAN+rVV10 single point with electric field gradients, 2 runs (8 atoms, spin-polarised): 44 s (800 k-points) and 64 s (1,600 k-points) on 16 vCPUs (AMD EPYC).", "r²SCAN+rVV10 single point (8 atoms, 864 k-points, spin-polarised): 50 s on 16 vCPUs (AMD EPYC).", "Together these used 42 vCPU-minutes."]}}